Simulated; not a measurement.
{"formula": "K3Nb2AsSe11", "space_group": "Cc", "property": "relaxed structure and ground state", "method": {"name": "r²SCAN", "program": "dft", "in_general": "The crystal is relaxed with density functional theory in a plane-wave PAW code, using r²SCAN, a meta-GGA functional, with spin. DFT starts from a learned potential's guess (PET-MAD or PET-OMat) where that lies near the starting structure, and from the starting structure too where the guess goes far. A few collinear magnetic orders are tried wherever a moment survives, and the relaxation keeps the starting symmetry unless such an order lowers it. All this is at 0 K, for perfectly ordered crystals, without zero-point energy, spin–orbit coupling, a Hubbard U or long-range dispersion forces."}, "values": {"volume_Å3_per_atom": 28.91, "density_g_per_cm3": 4.21, "formation_energy_eV_per_atom": -0.862, "cohesive_energy_eV_per_atom": 3.57, "band_gap_eV": 1.47, "least_direct_gap_eV": 1.53, "magnetic_order": "none"}, "structure": {"cell": {"a": 15.09, "b": 13.164, "c": 10.057, "beta": 100.24}, "sites": [["K", "4a", 0, 0.0685, 0], ["K", "4a", 0.1183, 0.4171, 0.7552], ["K", "4a", 0.2463, 0.0734, 0.6628], ["Nb", "4a", 0.1996, 0.2268, 0.2733], ["Nb", "4a", 0.3866, 0.2931, 0.0906], ["As", "4a", 0.4619, 0.1511, 0.8226], ["Se", "4a", 0.0383, 0.1693, 0.6754], ["Se", "4a", 0.0904, 0.3071, 0.073], ["Se", "4a", 0.1179, 0.3488, 0.4248], ["Se", "4a", 0.1295, 0.0771, 0.3311], ["Se", "4a", 0.2059, 0.2013, 0.0163], ["Se", "4a", 0.3012, 0.4617, 0.0268], ["Se", "4a", 0.3081, 0.4048, 0.2496], ["Se", "4a", 0.3302, 0.2493, 0.4822], ["Se", "4a", 0.3688, 0.1595, 0.2968], ["Se", "4a", 0.3955, 0.3145, 0.8322], ["Se", "4a", 0.3992, 0.096, 0.0175]], "relaxed_in": "r²SCAN", "starting_structure": "a measured one from the Crystallography Open Database", "before_relaxation": {"space_group": "Cc", "cell": {"a": 14.944, "b": 12.916, "c": 9.945, "beta": 100.48}, "sites": [["K", "4a", 0, 0.0692, 0], ["K", "4a", 0.1208, 0.4221, 0.7505], ["K", "4a", 0.2489, 0.078, 0.6702], ["Nb", "4a", 0.2021, 0.2239, 0.2709], ["Nb", "4a", 0.3884, 0.2899, 0.0876], ["As", "4a", 0.4673, 0.15, 0.8173], ["Se", "4a", 0.0402, 0.171, 0.6713], ["Se", "4a", 0.091, 0.3084, 0.0701], ["Se", "4a", 0.1225, 0.3463, 0.427], ["Se", "4a", 0.1291, 0.0753, 0.3299], ["Se", "4a", 0.2063, 0.2005, 0.0109], ["Se", "4a", 0.3021, 0.4624, 0.0239], ["Se", "4a", 0.3104, 0.4042, 0.2477], ["Se", "4a", 0.3349, 0.2446, 0.4818], ["Se", "4a", 0.3718, 0.1534, 0.2936], ["Se", "4a", 0.3966, 0.3143, 0.8261], ["Se", "4a", 0.4023, 0.0913, 0.0114]]}}, "measured": ["Measured at an unlisted temperature: a = 14.944 Å, b = 12.916 Å, c = 9.945 Å and β = 100.48° (Do and Kanatzidis, Journal of Alloys and Compounds 381, 41, 2004; COD 1536467). The relaxed volume is 4.2% larger. In the measured cell, the relaxed fractional coordinates put every atom within 0.12 Å of its measured place."], "notes_on_the_results": {"notes": ["Relaxed K₃Nb₂AsSe₁₁: space group Cc, 34 atoms in the primitive cell, 28.91 Å³ per atom, 4.21 g/cm³", "Neighbours: K1 has 10 Se at 3.37 to 3.95 Å [1 more Se at 4.23 Å]. K2 has 10 Se at 3.44 to 4.05 Å and 1 As at 4.01 Å [2 more Se at 4.21 to 4.33 Å]. K3 has 10 Se at 3.31 to 4.08 Å and 1 As at 3.51 Å [2 more Se at 4.55 to 4.58 Å]. Nb1 has 7 Se at 2.36 to 2.89 Å [distorted NbSe₇ pentagonal bipyramid]. Nb2 has 7 Se at 2.35 to 2.95 Å [distorted NbSe₇ pentagonal bipyramid]. As has 3 Se (1 at 2.38, 1 at 2.40 and 1 at 2.43 Å) and 2 K at 3.51 and 4.01 Å. Se1 and Se4 have 1 Nb at 2.35 to 2.36 Å and 4 K at 3.31 to 3.66 Å. Se2 has 1 Se at 2.38 Å, 1 Nb at 2.59 Å (Se–Se–Nb 64°) and 3 K (1 at 3.45, 1 at 3.60 and 1 at 4.05 Å). Se3 has 1 As at 2.40 Å, 1 Nb at 2.66 Å (As–Se–Nb 106°) and 2 K at 3.44 and 3.52 Å. Se5 has 1 Se at 2.38 Å, 2 Nb at 2.63 and 2.95 Å and 4 K at 3.54 to 4.08 Å. Se6 and Se8 have 1 Se at 2.35 to 2.37 Å, 1 Nb at 2.59 to 2.63 Å (Se–Se–Nb 64°) and 2 K at 3.33 to 3.57 Å. Se7 and Se9 have 1 Se at 2.35 to 2.37 Å, 2 Nb at 2.61 to 2.89 Å and 2 K at 3.50 to 3.99 Å. Se10 has 1 As at 2.38 Å, 1 Nb at 2.64 Å (As–Se–Nb 92°) and 1 K at 3.95 Å. Se11 has 1 As at 2.43 Å, 1 Nb at 2.71 Å (As–Se–Nb 89°) and 3 K (1 at 3.69, 1 at 3.72 and 1 at 3.90 Å). The shortest Nb–Nb distance is 3.73 Å.", "Formation energy: −0.862 eV per atom, from bcc K (space group Im-3m), bcc Nb (space group Im-3m), black As (space group Cmce, not its usual form) and trigonal Se (space group P3_121).", "Magnetism: no moments survive from a start with parallel spins.", "Band gap (r²SCAN): 1.47 eV, indirect, from a point near k = (0, 0.64, 0) to a point near k = (0.89, 0.05, −0.53). The least direct gap is 1.53 eV, at a point near k = (0.73, 0, −0.57). Here k is in the reciprocal axes of the conventional cell."]}, "run_times": {"this_calculation": ["The learned potential PET-MAD, first guess at the structure, which DFT may not use (34 atoms): 11 s on 4 vCPUs (AMD EPYC).", "r²SCAN single point, 2 runs (34 atoms): 29 s (12 k-points, spin-polarised) and 61 s (45 k-points) on 16 vCPUs.", "r²SCAN relaxation (34 atoms, 12 k-points, 8 steps): 42 s on 16 vCPUs (AMD EPYC).", "r²SCAN single point with band energies, 3 runs (34 atoms, 12 k-points): from 52 s (bands at 44 k-points) to 60 s (bands at 54 k-points) on 16 vCPUs (AMD EPYC), summing to 2.8 min.", "Together these used 80 vCPU-minutes."]}}